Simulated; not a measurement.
{"material": "amorphous C₉₂H₈ at 3.455 g/cm³", "family": "covalent amorphous films", "design": {"base": "C", "second": "H", "second_percent": 8, "third": null, "third_percent": 0, "fourth": null, "fourth_percent": 0, "packing": 104}, "nominal_atomic_percent": {"C": 92.0, "H": 8.0}, "method": "One cell of this glass, which learned potentials quenched from the melt and DFT then relaxed. One cell's values scatter about the glass's. Springs hindered gas molecules from forming while it was hot, and where there is Si they also hinder any O from bonding to C or H. The density is an input. So fast a quench leaves far more dangling bonds than a real film has, and the composition may really crystallise or unmix. VASP then calculated the cells in r²SCAN+rVV10 at one k-point, without spin. A cell counts as relaxed if no force is over 0.15 eV/Å. A learned potential proposes how the ions follow a strain or a field, and directions in which it slides are pinned. That can leave one cell's modulus a fifth too high. The moduli are Voigt's averages, an upper bound. Neighbours are counted within 0.4 Å of the sum of their covalent radii but not across four-membered rings, and their means are over the atoms other than hydrogen. The mean bond length averages each kind of bond's median, and leaves out bonds to hydrogen. The formation energy is from the elements' crystals and molecules, whose runs had their own cutoff and k-meshes, with no correction. The electrons' responses are plain r²SCAN's. The spectrum is of independent electrons on a finer mesh, with the empty bands raised by HSE06's shift. The index is at 633 nm, from ε∞ in a finite field, with that spectrum's dispersion. A defect's absorption can pull a cell's index below √ε∞.", "check_against_measurements": {"summary": "Against measurements on deposited films, at their measured densities, this method's mean error, and its root-mean-square error in a change, were: Young's modulus 15% high and 31% (9 cases, and 4 with no value); index 31% high and 76% (10 cases, and 7 with no value); dielectric constant κ 4% low and 23% (13 cases, and 1 with no value). Over amorphous materials of all sorts, they were 1% high and 2% for 50 bond lengths, and 1% high and 13% for 53 coordination numbers. The index did no better than predicting no change. No formation energy or thermal conductivity was compared.", "properties": {"Young's modulus": {"bar": "missed, with an error in a change of 31%, against a bar of 22% and 143% for predicting no change", "least_change_taken_as_resolved": "37%"}, "dielectric constant κ": {"bar": "missed, with an error in a change of 23%, against a bar of 15% and 40% for predicting no change", "least_change_taken_as_resolved": "27%"}, "mean bond length": {"bar": "missed, with an error in a change of 2.7% among films, against a bar of 2% and 22% for predicting no change", "least_change_taken_as_resolved": "4%"}, "mean coordination number": {"bar": "missed, with an error in a change of 13% (15% among films), against a bar of 10% and 69% for predicting no change", "least_change_taken_as_resolved": "17%"}}, "failed": {"refractive index": "an error in a change of 76%, against a bar of 3.5% and 18% for predicting no change"}}, "atoms_in_the_cell": {"C": 97, "H": 8}, "density_g_per_cm3": 3.455, "youngs_modulus_gpa": 979.023, "mean_coordination": 3.918, "mean_bond_length_angstrom": 1.509, "formation_energy_ev_per_atom": 0.627, "pressure_gpa": 36.957, "bulk_modulus_gpa": 481.15, "shear_modulus_gpa": 421.675, "failures": [], "structure_from_the_learned_potential": {"cubic_cell_side_angstrom": 8.261, "positions_angstrom": {"C": [[6.257, 0.939, 3.757], [6.642, 2.709, 6.016], [2.915, 6.767, 1.177], [3.453, 6.068, 6.314], [1.921, 3.445, 3.86], [7.826, 5.778, 3.78], [5.12, 1.391, 8.179], [6.053, 3.543, 3.877], [7.741, 1.584, 5.584], [3.95, 7.486, 3.153], [0.713, 4.252, 1.867], [2.645, 8.257, 2.855], [1.817, 0.705, 6.212], [6.136, 4.379, 1.715], [0.446, 1.064, 6.599], [6.016, 5.237, 0.648], [4.176, 7.602, 0.94], [6.151, 5.675, 6.747], [3.562, 7.434, 5.564], [1.048, 6.529, 6.381], [1.811, 5.966, 3.649], [3.237, 5.331, 0.882], [6.847, 0.047, 2.682], [3.342, 4.344, 2.088], [4.176, 3.599, 5.601], [0.731, 5.056, 0.557], [2.425, 2.026, 5.741], [2.611, 0.207, 7.405], [8.024, 3.035, 8.148], [1.23, 6.879, 4.936], [6.947, 7.044, 6.821], [6.62, 3.153, 7.453], [0.859, 1.666, 1.947], [2.128, 8.059, 5.109], [2.062, 7.311, 0.032], [0.257, 0.632, 0.996], [6.706, 0.613, 5.183], [0.505, 5.582, 2.675], [3.639, 1.976, 2.023], [7.073, 0.86, 1.442], [6.373, 0.66, 0.14], [0.827, 2.353, 7.387], [3.975, 8.183, 6.806], [6.422, 6.019, 3.377], [2.806, 1.112, 0.127], [4.517, 5.076, 0.144], [5.833, 6.571, 4.647], [4.747, 7.322, 7.834], [5.765, 3.044, 1.451], [3.987, 0.949, 0.891], [0.096, 6.292, 1.149], [0.689, 3.396, 4.676], [4.612, 1.264, 6.745], [2.137, 2.364, 1.672], [5.573, 1.432, 5.671], [0.617, 7.48, 0.387], [3.161, 3.134, 7.569], [4.303, 3.587, 0.078], [6.852, 2.303, 3.469], [2.185, 6.27, 7.227], [3.829, 4.619, 3.482], [8.014, 4.583, 4.791], [8.132, 7.131, 4.439], [3.973, 2.046, 3.651], [2.601, 6.844, 2.715], [6.928, 2.284, 1.987], [1.991, 3.654, 2.341], [3.094, 4.726, 5.723], [6.232, 7.007, 2.277], [2.619, 2.068, 4.259], [5.978, 5.319, 5.44], [4.644, 5.971, 7.254], [6.653, 4.03, 5.1], [3.658, 2.403, 6.402], [4.888, 1.001, 4.298], [2.064, 5.066, 8.069], [0.648, 1.126, 3.423], [4.526, 7.61, 4.478], [8.192, 2.153, 4.263], [2.02, 0.735, 3.902], [0.105, 7.264, 7.149], [4.859, 7.33, 2.125], [8.191, 8.085, 3.283], [1.402, 3.095, 6.175], [6.164, 4.67, 2.961], [2.129, 2.331, 0.111], [2.593, 4.75, 4.268], [6.226, 7.526, 8.038], [4.551, 3.401, 4.115], [6.73, 6.528, 0.942], [6.679, 4.699, 7.69], [5.514, 2.77, 0.032], [8.18, 2.897, 1.475], [2.297, 4.107, 6.872], [6.9, 7.451, 5.349], [8.114, 4.484, 7.846], [4.217, 3.226, 1.55]], "H": [[4.989, 3.947, 6.183], [7.039, 1.075, 7.666], [2.481, 0.39, 1.889], [0.11, 5.16, 5.64], [4.433, 5.481, 3.569], [0.275, 4.608, 6.881], [0.277, 1.086, 0.053], [0.545, 7.591, 2.569]]}}, "structure_relaxed_by_dft": {"cubic_cell_side_angstrom": 8.261, "positions_angstrom": {"C": [[6.26, 0.934, 3.755], [6.628, 2.706, 6.011], [2.91, 6.764, 1.176], [3.454, 6.07, 6.312], [1.915, 3.446, 3.864], [7.815, 5.782, 3.78], [5.135, 1.388, 8.175], [6.048, 3.539, 3.873], [7.734, 1.594, 5.58], [3.907, 7.463, 3.152], [0.713, 4.252, 1.86], [2.663, 8.256, 2.867], [1.82, 0.702, 6.221], [6.139, 4.377, 1.719], [0.448, 1.086, 6.598], [6.014, 5.233, 0.645], [4.182, 7.589, 0.94], [6.144, 5.68, 6.758], [3.562, 7.439, 5.571], [1.038, 6.512, 6.385], [1.793, 5.958, 3.649], [3.241, 5.329, 0.885], [6.854, 0.049, 2.675], [3.341, 4.349, 2.091], [4.175, 3.602, 5.593], [0.734, 5.054, 0.553], [2.433, 2.031, 5.74], [2.621, 0.205, 7.404], [8.025, 3.032, 8.146], [1.227, 6.878, 4.934], [6.951, 7.03, 6.814], [6.618, 3.158, 7.45], [0.871, 1.657, 1.947], [2.13, 8.058, 5.109], [2.069, 7.314, 0.042], [0.27, 0.628, 1.003], [6.702, 0.61, 5.181], [0.496, 5.585, 2.676], [3.634, 1.986, 2.018], [7.085, 0.863, 1.438], [6.387, 0.658, 0.137], [0.835, 2.355, 7.385], [3.976, 8.185, 6.813], [6.41, 6.022, 3.376], [2.834, 1.133, 0.107], [4.527, 5.076, 0.15], [5.797, 6.58, 4.634], [4.757, 7.32, 7.839], [5.77, 3.04, 1.453], [3.999, 0.975, 0.88], [0.108, 6.297, 1.155], [0.684, 3.4, 4.699], [4.619, 1.265, 6.747], [2.142, 2.368, 1.669], [5.562, 1.43, 5.66], [0.621, 7.491, 0.387], [3.156, 3.137, 7.574], [4.3, 3.583, 0.088], [6.855, 2.305, 3.469], [2.184, 6.272, 7.229], [3.827, 4.618, 3.482], [8.0, 4.596, 4.793], [8.118, 7.133, 4.443], [3.964, 2.037, 3.64], [2.607, 6.824, 2.722], [6.935, 2.283, 1.988], [1.988, 3.654, 2.343], [3.096, 4.722, 5.717], [6.236, 7.023, 2.269], [2.613, 2.074, 4.259], [5.941, 5.311, 5.447], [4.649, 5.972, 7.251], [6.649, 4.027, 5.095], [3.668, 2.408, 6.407], [4.89, 0.997, 4.301], [2.065, 5.068, 8.068], [0.654, 1.132, 3.429], [4.521, 7.605, 4.472], [8.19, 2.159, 4.269], [2.017, 0.739, 3.907], [0.101, 7.268, 7.156], [4.858, 7.31, 2.109], [8.186, 8.096, 3.287], [1.402, 3.1, 6.172], [6.149, 4.672, 2.961], [2.125, 2.339, 0.109], [2.588, 4.744, 4.271], [6.231, 7.524, 8.04], [4.547, 3.395, 4.108], [6.735, 6.525, 0.94], [6.682, 4.692, 7.685], [5.519, 2.769, 0.035], [8.187, 2.894, 1.473], [2.292, 4.108, 6.871], [6.894, 7.451, 5.345], [8.121, 4.47, 7.839], [4.218, 3.233, 1.554]], "H": [[4.993, 3.965, 6.165], [7.059, 1.053, 7.648], [2.487, 0.386, 1.915], [0.117, 5.182, 5.644], [4.419, 5.49, 3.591], [0.273, 4.574, 6.874], [0.302, 1.1, 0.074], [0.55, 7.604, 2.581]]}}, "run_times": ["melt and quenches on learned NEPs in LAMMPS, and an anneal on PET-MAD-S 1.6, 6 runs (103 to 110 atoms): 4,279 to 7,932 s each on 4 vCPUs (AMD EPYC, Intel Xeon).", "r²SCAN+rVV10 relaxation in VASP, 6 runs (103 to 110 atoms): 311 to 662 s each on 16 vCPUs (AMD EPYC).", "r²SCAN response to a field in VASP, 3 runs (103 to 110 atoms): 486 to 845 s each on 16 vCPUs (AMD EPYC, Intel Xeon).", "r²SCAN+rVV10 force constants in VASP (104 atoms): 302 s on 16 vCPUs (Intel Xeon).", "r²SCAN+rVV10 elastic constants in VASP, 5 runs (103 to 110 atoms): 617 to 1,029 s each on 16 vCPUs (AMD EPYC).", "HSE06 levels in VASP, 4 runs (103 to 110 atoms): 48 to 389 s each on 16 vCPUs (AMD EPYC).", "r²SCAN optical spectrum in VASP, 4 runs (103 to 110 atoms): 228 to 305 s each on 16 vCPUs (AMD EPYC).", "r²SCAN response to a field in VASP, with no result: 2,113 s on 16 vCPUs (AMD EPYC).", "r²SCAN+rVV10 force constants in VASP, with no result, 2 runs: 179 to 371 s each on 16 vCPUs (AMD EPYC, Intel Xeon).", "r²SCAN+rVV10 elastic constants in VASP, with no result: 431 s on 16 vCPUs (AMD EPYC)."]}